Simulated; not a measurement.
{"material": "amorphous SiO₂/largely crystalline HfO₂ with an oxide layer of 75% W and 25% Pb", "family": "dipole layers between amorphous silica and largely crystalline hafnia", "design": {"dopant": "Pb", "codopant": "W", "share": 75}, "added_cations_1e14_per_cm2": {"Pb": 1.81, "W": 5.44}, "method": "Learned potentials made this structure. NEP89 quenched the two films, and PET-MAD relaxed them, and then, with every mass set to 25 u, melted the middle of the stack at 5000 K, held it at 3200 K for 4.5 ps, cooled it to 1400 K in 9 ps and then to 100 K, and relaxed it. r²SCAN at 500 eV (PAW, Γ point, dipole correction) then relaxed it for up to 12 steps, towards 0.12 eV/Å. Atoms tagged 0 stayed where the potentials put them, and those tagged 2 moved as one body. The undoped stacks' and crystalline oxides' values were calculated beforehand in the DFT code, with the same PAW files. A threshold shift is the vacuum step of a blank, which is the same stack with a layer of HfO₂, less this stack's.", "check_against_measurements": "This method missed its check: for six elements, differences between mean shifts were 0.32 V off, where 0.25 was allowed and predicting no change gives 0.44. That supports a large change's direction, and not its size. The other quantities are unchecked. No measured shift was compared for Pb. No measured shift was compared for W.", "limits": "There is no silicon channel, gate metal or fixed charge, and the layer was put at the interface by hand. The potentials have no explicit long-range electrostatics. PET-MAD's energies favour large dipoles more than r²SCAN's do, so it probably exaggerates differences between layers. The slab's free faces can set its gap. The melt's height is fixed by an assumed volume for each oxide, which the added thickness mostly repeats.", "note": "This is one small glass. Its step scatters from glass to glass by 0.6 to 1.2 V, depending on the layer, so only the mean of many is a prediction. A state's shares are as the DFT code divides it among the atoms, and another division would give other shares.", "zero_of_the_shifts": "The blank only adds HfO₂ to HfO₂, which should shift nothing, yet its vacuum step lies 0.26 ± 0.05 V from that of the stack with no layer, for an unknown cause. So the zero of these shifts is unsure by about that much, and those from the blank were mostly more negative than the measured ones.", "threshold_shift_of_all_cells_V": {"mean": -0.523, "standard_error": 0.065, "cells": 128, "mean_from_the_stack_with_no_layer": -0.258}, "r2SCAN": {"vacuum_step_hafnia_less_silica_eV": -0.847, "slab_gap_eV": 2.761, "highest_filled_state_shares": {"O": 0.92, "Si": 0.0, "Hf": 0.03, "W": 0.01, "Pb": 0.04}, "lowest_empty_state_shares": {"O": 0.35, "Si": 0.01, "Hf": 0.02, "W": 0.62, "Pb": 0.0}, "threshold_shift_V": 0.3, "largest_force_left_eV_per_angstrom": 0.107, "dopants": {"Pb": {"effective_coordination_number": 4.48, "oxygen_bond_angstrom": 2.422, "share_of_its_oxygens_on_Si": 0.0, "share_of_its_oxygens_on_Hf": 0.67}, "W": {"effective_coordination_number": 4.62, "oxygen_bond_angstrom": 1.847, "share_of_its_oxygens_on_Si": 0.16, "share_of_its_oxygens_on_Hf": 0.52}}, "Si_O_Si_bridges": 46, "oxygens_on_one_Si": 4, "O_O_bonds": 0}, "structure_from_the_learned_potentials": {"cell_angstrom": [10.5, 10.5, 31.0], "elements": "O O Si Si O O O O O Si O O O Si Si Si O O Si O Si O O Si O Si O Si O O O O O O O Si Si O Si O Si Si Si O O O Si Si O Si O O O O Si O O Si O O O O O O Si O O O O O Si O Hf O O O O Hf Hf Hf O O O O O Hf O Hf O Hf O O O O Hf Hf O O Hf O O O Hf Hf Hf O O O O Hf O O Hf O O Hf Hf O O O O O O O O Hf O Hf O O O O Hf O O O Hf Hf O Hf O O Hf O W O W O Pb O O O O O W W O O O O O O Pb O O W O O W O O O", "tags": "0101110001010011111010110011101101100000001000010100000110111011010100112212122211112121211122221212111212221122211211221221111211121221222112121111111111111111111111111111", "positions_angstrom": [[4.548, 9.423, 6.498], [9.819, 3.457, 9.588], [1.286, 8.733, 9.108], [0.546, 2.457, 9.993], [3.958, 1.869, 13.526], [3.636, 1.533, 10.992], [8.358, 1.677, 8.669], [8.595, 7.397, 7.962], [8.01, 4.345, 7.774], [4.346, 5.513, 10.308], [7.079, 8.586, 6.009], [0.253, 1.345, 11.116], [4.397, 6.359, 8.885], [4.321, 5.8, 7.389], [6.236, 9.848, 13.138], [3.627, 0.758, 12.407], [8.959, 8.625, 10.246], [7.906, 4.949, 12.309], [9.241, 5.762, 11.762], [0.946, 1.65, 8.651], [9.378, 7.325, 9.357], [2.76, 8.645, 8.42], [5.967, 1.508, 9.913], [3.978, 3.477, 13.596], [8.089, 6.135, 5.783], [7.242, 4.876, 6.429], [8.435, 7.287, 18.355], [4.526, 2.302, 9.898], [4.812, 10.145, 12.437], [6.336, 0.711, 5.527], [1.133, 3.465, 15.06], [2.833, 5.754, 10.905], [6.229, 2.314, 7.566], [4.867, 7.703, 16.528], [2.689, 4.137, 12.859], [0.662, 1.818, 7.04], [0.393, 9.435, 6.433], [3.767, 2.085, 8.5], [6.037, 2.273, 5.968], [2.039, 2.406, 6.464], [8.977, 3.139, 8.238], [6.831, 1.205, 8.567], [0.828, 10.446, 11.687], [0.237, 0.528, 6.134], [6.647, 10.227, 7.946], [4.456, 2.57, 5.828], [3.451, 2.866, 7.083], [8.896, 8.713, 11.865], [1.895, 8.942, 5.991], [1.805, 4.676, 11.599], [9.952, 2.892, 6.955], [6.951, 3.549, 5.457], [3.434, 4.455, 7.365], [9.718, 8.455, 5.84], [8.378, 7.651, 6.375], [4.65, 3.908, 10.135], [1.678, 3.471, 10.53], [3.227, 8.516, 6.846], [10.08, 9.688, 12.408], [0.275, 5.174, 11.989], [2.133, 0.164, 12.637], [3.613, 6.975, 6.518], [5.418, 4.021, 13.054], [5.527, 5.995, 11.348], [6.135, 9.835, 6.448], [8.961, 5.997, 10.179], [0.512, 7.299, 9.284], [9.161, 7.23, 12.48], [0.296, 9.447, 8.046], [5.799, 5.492, 6.823], [6.32, 5.313, 12.617], [1.394, 9.512, 10.491], [1.48, 0.152, 24.013], [5.315, 8.906, 23.534], [7.335, 3.676, 18.156], [0.112, 0.156, 25.486], [9.392, 7.362, 21.328], [9.317, 1.902, 25.114], [1.48, 7.152, 24.012], [9.317, 8.9, 25.116], [6.095, 0.02, 18.63], [6.209, 2.043, 20.019], [5.08, 8.065, 19.113], [6.532, 6.972, 21.918], [5.36, 7.155, 25.492], [7.824, 6.938, 20.161], [8.172, 0.152, 25.542], [7.518, 3.664, 20.12], [2.592, 1.902, 23.73], [0.137, 5.603, 21.383], [4.046, 3.535, 21.358], [3.937, 9.889, 20.999], [0.113, 7.155, 25.487], [8.172, 3.652, 25.541], [4.065, 8.901, 25.117], [6.729, 7.152, 24.018], [0.956, 1.452, 19.53], [0.065, 5.408, 23.529], [4.958, 6.139, 18.006], [7.84, 1.902, 23.73], [6.334, 6.293, 13.916], [9.298, 0.008, 21.383], [7.718, 0.376, 20.095], [1.48, 3.652, 24.013], [5.572, 8.773, 21.438], [8.172, 7.151, 25.543], [5.361, 0.154, 25.491], [7.841, 5.403, 23.729], [4.717, 0.108, 16.312], [4.598, 1.603, 21.116], [7.843, 8.901, 23.73], [5.361, 3.654, 25.492], [4.064, 5.402, 25.118], [8.843, 2.221, 20.412], [0.891, 10.358, 17.329], [4.065, 1.901, 25.119], [9.06, 8.863, 17.235], [1.346, 7.209, 21.908], [0.066, 8.906, 23.53], [5.314, 5.407, 23.535], [6.088, 5.541, 19.704], [0.112, 3.653, 25.485], [2.92, 3.653, 25.541], [6.935, 8.883, 16.815], [1.296, 0.204, 21.956], [0.096, 1.752, 21.375], [6.626, 3.983, 21.903], [6.73, 0.151, 24.019], [6.309, 0.208, 21.83], [0.808, 3.671, 21.761], [0.281, 7.501, 17.172], [2.92, 0.152, 25.541], [3.044, 8.363, 19.967], [0.065, 1.907, 23.528], [2.594, 8.902, 23.726], [1.204, 9.032, 19.786], [9.316, 5.402, 25.115], [6.728, 3.652, 24.018], [5.314, 1.907, 23.534], [4.999, 5.261, 21.523], [8.884, 5.106, 20.43], [2.919, 7.152, 25.54], [0.122, 8.984, 21.438], [2.592, 5.402, 23.728], [2.045, 0.744, 18.296], [7.296, 8.882, 20.39], [6.576, 7.386, 15.448], [6.867, 0.73, 13.747], [5.275, 2.453, 17.669], [9.041, 10.204, 15.576], [7.939, 2.458, 15.804], [2.404, 2.143, 17.122], [8.81, 10.231, 18.56], [6.431, 5.838, 16.567], [2.264, 3.873, 16.258], [5.193, 9.456, 17.521], [0.874, 4.41, 17.582], [3.965, 4.464, 17.777], [2.254, 5.776, 16.157], [6.01, 8.796, 14.33], [9.616, 1.773, 13.69], [4.03, 7.077, 21.243], [8.522, 4.576, 16.617], [0.857, 6.005, 19.529], [3.612, 1.513, 19.392], [8.41, 1.144, 14.716], [3.312, 9.708, 18.29], [3.841, 3.781, 15.191], [1.341, 6.242, 17.798], [8.334, 7.428, 15.49], [2.966, 6.924, 18.378], [7.406, 9.259, 12.186]]}, "structure_after_r2SCAN": {"cell_angstrom": [10.5, 10.5, 31.0], "elements": "O O Si Si O O O O O Si O O O Si Si Si O O Si O Si O O Si O Si O Si O O O O O O O Si Si O Si O Si Si Si O O O Si Si O Si O O O O Si O O Si O O O O O O Si O O O O O Si O Hf O O O O Hf Hf Hf O O O O O Hf O Hf O Hf O O O O Hf Hf O O Hf O O O Hf Hf Hf O O O O Hf O O Hf O O Hf Hf O O O O O O O O Hf O Hf O O O O Hf O O O Hf Hf O Hf O O Hf O W O W O Pb O O O O O W W O O O O O O Pb O O W O O W O O O", "tags": "0101110001010011111010110011101101100000001000010100000110111011010100112212122211112121211122221212111212221122211211221221111211121221222112121111111111111111111111111111", "positions_angstrom": [[4.548, 9.423, 6.498], [9.816, 3.458, 9.586], [1.286, 8.733, 9.108], [0.562, 2.483, 9.99], [3.915, 1.97, 13.573], [3.634, 1.629, 11.02], [8.358, 1.677, 8.669], [8.595, 7.397, 7.962], [8.01, 4.345, 7.774], [4.352, 5.545, 10.325], [7.079, 8.586, 6.009], [0.299, 1.381, 11.129], [4.397, 6.359, 8.885], [4.321, 5.8, 7.389], [6.277, 9.986, 13.153], [3.641, 0.857, 12.436], [8.964, 8.655, 10.251], [7.868, 5.043, 12.378], [9.214, 5.817, 11.798], [0.946, 1.65, 8.651], [9.371, 7.342, 9.37], [2.76, 8.645, 8.42], [5.964, 1.532, 9.907], [3.927, 3.579, 13.647], [8.089, 6.135, 5.783], [7.242, 4.876, 6.429], [8.31, 7.55, 18.497], [4.532, 2.339, 9.896], [4.87, 10.296, 12.432], [6.336, 0.711, 5.527], [1.052, 3.773, 15.182], [2.838, 5.784, 10.916], [6.229, 2.314, 7.566], [4.802, 7.926, 16.569], [2.634, 4.197, 12.884], [0.662, 1.818, 7.04], [0.393, 9.435, 6.433], [3.767, 2.085, 8.5], [6.037, 2.273, 5.968], [2.039, 2.406, 6.464], [8.977, 3.139, 8.238], [6.831, 1.205, 8.567], [0.866, 10.474, 11.687], [0.237, 0.528, 6.134], [6.647, 10.227, 7.946], [4.456, 2.57, 5.828], [3.451, 2.866, 7.083], [8.912, 8.777, 11.873], [1.895, 8.942, 5.991], [1.782, 4.725, 11.601], [9.952, 2.892, 6.955], [6.951, 3.549, 5.457], [3.434, 4.455, 7.365], [9.718, 8.455, 5.84], [8.378, 7.651, 6.375], [4.669, 3.945, 10.123], [1.668, 3.528, 10.517], [3.227, 8.516, 6.846], [10.107, 9.738, 12.408], [0.252, 5.224, 11.994], [2.174, 0.187, 12.631], [3.613, 6.975, 6.518], [5.37, 4.133, 13.124], [5.514, 6.052, 11.375], [6.135, 9.835, 6.448], [8.932, 6.033, 10.21], [0.512, 7.299, 9.284], [9.166, 7.295, 12.493], [0.296, 9.447, 8.046], [5.799, 5.492, 6.823], [6.282, 5.423, 12.69], [1.398, 9.53, 10.482], [1.35, 0.476, 24.178], [5.184, 9.23, 23.699], [7.285, 3.927, 18.291], [-0.019, 0.479, 25.651], [9.292, 7.705, 21.431], [9.187, 2.225, 25.278], [1.349, 7.476, 24.177], [9.187, 9.224, 25.281], [6.042, 0.297, 18.643], [6.13, 2.315, 20.129], [5.004, 8.324, 19.145], [6.418, 7.281, 22.071], [5.23, 7.479, 25.657], [7.706, 7.246, 20.315], [8.041, 0.475, 25.707], [7.417, 3.957, 20.27], [2.462, 2.226, 23.894], [0.007, 5.916, 21.551], [3.953, 3.849, 21.48], [3.852, 10.173, 21.097], [-0.018, 7.478, 25.652], [8.041, 3.976, 25.705], [3.934, 9.224, 25.282], [6.598, 7.476, 24.183], [0.883, 1.766, 19.675], [-0.066, 5.731, 23.694], [4.898, 6.398, 18.091], [7.71, 2.226, 23.895], [6.28, 6.423, 13.979], [9.216, 0.286, 21.47], [7.64, 0.649, 20.194], [1.349, 3.976, 24.178], [5.462, 9.096, 21.632], [8.041, 7.475, 25.708], [5.23, 0.478, 25.656], [7.71, 5.727, 23.894], [4.652, 0.317, 16.335], [4.53, 1.917, 21.246], [7.712, 9.225, 23.895], [5.23, 3.978, 25.657], [3.934, 5.725, 25.283], [8.743, 2.52, 20.571], [0.838, 10.67, 17.486], [3.934, 2.224, 25.284], [8.948, 9.08, 17.349], [1.226, 7.504, 22.074], [-0.065, 9.23, 23.695], [5.184, 5.73, 23.7], [5.984, 5.811, 19.835], [-0.019, 3.977, 25.65], [2.789, 3.976, 25.705], [6.861, 9.078, 16.874], [1.19, 0.527, 22.117], [-0.004, 2.066, 21.515], [6.511, 4.278, 22.056], [6.599, 0.475, 24.184], [6.194, 0.532, 21.98], [0.685, 3.989, 21.917], [0.171, 7.715, 17.29], [2.789, 0.475, 25.706], [2.993, 8.658, 20.032], [-0.066, 2.23, 23.692], [2.463, 9.226, 23.891], [1.158, 9.34, 19.93], [9.186, 5.726, 25.28], [6.598, 3.976, 24.183], [5.183, 2.231, 23.699], [4.901, 5.573, 21.673], [8.759, 5.412, 20.623], [2.788, 7.475, 25.704], [0.068, 9.292, 21.587], [2.462, 5.726, 23.893], [1.983, 1.062, 18.438], [7.151, 9.189, 20.531], [6.512, 7.568, 15.504], [6.909, 0.872, 13.751], [5.245, 2.703, 17.75], [8.984, 10.462, 15.706], [7.846, 2.704, 15.837], [2.332, 2.434, 17.234], [8.718, 10.452, 18.67], [6.382, 6.054, 16.666], [2.233, 4.156, 16.338], [5.113, 9.702, 17.582], [0.847, 4.652, 17.736], [3.933, 4.718, 17.825], [2.185, 6.036, 16.278], [5.982, 8.96, 14.35], [9.614, 1.957, 13.773], [3.946, 7.4, 21.352], [8.473, 4.788, 16.736], [0.735, 6.3, 19.673], [3.554, 1.8, 19.519], [8.378, 1.37, 14.787], [3.257, 10.005, 18.368], [3.764, 3.944, 15.232], [1.244, 6.473, 17.949], [8.266, 7.641, 15.54], [2.885, 7.147, 18.5], [7.437, 9.348, 12.221]]}, "run_times": ["melt and quench of 2 cells with the learned potential PET-MAD, 64 runs (172 atoms): 2,232 to 5,396 s each on 4 vCPUs (AMD EPYC, Intel Xeon).", "r²SCAN relaxation, 128 runs (172 atoms): 120 to 1,000 s each on 16 vCPUs (AMD EPYC, Intel Xeon).", "HSE06 single point, 4 runs (172 atoms): 479 to 562 s each on 16 vCPUs (AMD EPYC)."]}